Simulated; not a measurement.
{"formula": "Ac3Mn2PuN6", "space_group": "C2/m", "property": "band gap", "method": {"name": "HSE06, without phonons or spin–orbit coupling", "program": "dft", "known_error": "We have no test on such magnets, and in our tests on four magnetic dioxides of actinides HSE06 missed the measured gap by 0.3 eV on average."}, "notes": ["Whether the gap is direct is judged in the zone of the magnetic cell, which is twice as large as the crystal's primitive cell and folds its bands.", "HSE06 can hold up moments and open a false gap in a compound that is really a metal, as many with one d electron or a mixed valence are.", "HSE06 with spin–orbit coupling isn't set up here for magnets.", "Spin–orbit coupling, which is left out, splits a partly filled f shell, and may change this gap markedly.", "The remaining notes are on the crystal's structure and ground state.", "A partly filled 5f shell has several states in r²SCAN, and a calculation can end in one that is up to 0.1 eV per atom above the lowest, with another gap and another ranking of the magnetic orders. In our tests, r²SCAN's volumes for metals with moments on plutonium ran from 6% too small to 10% too large. An order of the 5f electrons can distort a crystal far more here than it really does: in our tests it strained a cubic one by 3.5%.", "The ground state's moments on plutonium are the spins alone, without the orbital moments that spin–orbit coupling brings. The real moments on plutonium, and their order, may be quite different, and in many such metals they vanish.", "DFT can miss strong correlation in the 5f bands of plutonium, so the real states at the Fermi level may be quite different.", "r²SCAN can give a metal moments that are too large, or that the real one lacks, and can choose the wrong order."], "caution": "Some of these results are doubtful; see the notes after them.", "values": {"band_gap_eV": 0.6, "gap_type": "indirect", "least_direct_gap_eV": 0.76, "band_gap_with_spin_orbit_eV": null}, "structure": {"cell": {"a": 10.384, "b": 5.882, "c": 6.969, "beta": 90.75}, "sites": [["Mn", "4i", 0.3331, 0, 0.792], ["Ac", "2a", 0, 0, 0], ["Ac", "4i", 0.3259, 0, 0.3336], ["Pu", "2c", 0, 0, 0.5], ["N", "4i", 0.1695, 0, 0.7165], ["N", "8j", 0.0964, 0.2535, 0.3065]], "relaxed_in": "r²SCAN", "starting_structure": "a calculated one from the Alexandria database"}, "ground_state": {"method": "r²SCAN", "program": "dft", "energy_above_hull_meV_per_atom": 104, "band_gap_eV": 0.0, "band_gap_with_spin_orbit_eV": 0.0, "magnetic_order": "antiferromagnetic"}, "notes_on_the_results": {"notes": ["HSE06's state is the lower of two that were found with the d or f orbitals filled differently, by 9 meV per atom.", "The structure was relaxed as a metal's, since r²SCAN leaves it no gap.", "The remaining notes are on the crystal's structure and ground state.", "The crystal's relaxation began in space group P-3m1 with 12 atoms in the primitive cell, and didn't keep that symmetry.", "Against the structure on which the magnetic orders were first compared, the lowest one's relaxation strains the crystal by up to 1.2% and shifts atoms by up to 0.13 Å."]}, "run_times": {"this_property": ["HSE06 single point with band energies, 3 runs (24 atoms, 12 k-points, spin-polarised): from 18 min (bands at 3 k-points) to 47 min (bands at 14 k-points) on 32 vCPUs (Intel Xeon), summing to 82 min.", "PBEsol+U single point, 4 runs (24 atoms, 12 k-points, spin-polarised): 68 s to 2.6 min each on 4 vCPUs (Intel Xeon), summing to 7.6 min.", "PBEsol+U search for the lowest filling of the orbitals (24 atoms, 12 k-points, spin-polarised, light settings): 6.8 min on 4 vCPUs (Intel Xeon).", "Together these used 45 vCPU-hours."]}}